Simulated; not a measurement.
{"formula": "Ta2V3Si", "space_group": "P6_3/mmc", "property": "electron–phonon coupling and superconductivity", "method": {"name": "Harmonic phonons and their coupling to the electrons by linear response in PBEsol, with spin–orbit coupling, and then the isotropic Eliashberg equations, with an assumed μ* of 0.13, the conventional value (arXiv:cond-mat/9604124), which we take at the phonons' root mean square energy", "program": "dft", "known_error": "In our tests on 11 heavy superconductors it gave 0.4 to 3.4 times the measured transition temperatures, and typically 0.8 times."}, "notes": ["The mesh of phonons stands for a supercell 15 Å wide. The electrons' smearing of 0.4 eV, with which the phonons were calculated, can hide a weak charge-density wave. For the sums over the Fermi surface, the phonons and their coupling were interpolated onto a much denser mesh.", "Spin fluctuations are left out, and if they are strong here they would lower the transition, or remove it.", "In our test, V and two compounds of Ni got three to five times their measured transitions, and other crystals that are rich in V, Cr or Ni may too.", "Our own script gets the gap at 0 K, which is Δ and not 2Δ, from the isotropic transition by Mitrović's fit, the coherence length from that gap, and the penetration depth from λ and the plasma energy, as means over directions for a crystal without defects.", "It's in PBEsol since we don't run r²SCAN's linear response with spin–orbit coupling."], "caution": "Some of these results are doubtful; see the notes after them.", "values": {"electron_phonon_coupling_lambda": 0.77, "lambda_by_the_element_that_moves": {"Ta": 0.28, "V": 0.41, "Si": 0.08}, "three_lowest_branches_share_of_lambda_percent": 16, "most_strongly_coupled_share_of_the_zone_that_gives_half_of_lambda_percent": 42, "superconducting_temperature_K": 7.5, "superconducting_temperature_at_other_mu_star_K": {"0.10": 9.8, "0.16": 5.6}, "superconducting_temperature_anisotropic_K": 7.6, "superconducting_temperature_by_mcmillans_formula_K": 8.0, "superconducting_temperature_by_allen_and_dynes_formula_K": 8.4, "superconducting_gap_meV": 1.2, "gap_spread_percent": 39, "london_penetration_depth_nm": 77, "coherence_length_nm": 27, "sommerfeld_coefficient_with_phonon_enhancement_mJ_per_K2_per_mol_of_formula_units": 22, "states_of_both_spins_at_fermi_level_per_eV_per_atom": 0.88, "plasma_energy_eV": 3.4, "root_mean_square_fermi_speed_1e6_m_per_s": 0.27, "coupling_weighted_logarithmic_mean_phonon_energy_meV": 20, "coupling_weighted_root_mean_square_phonon_energy_meV": 24, "lambda_times_mean_square_phonon_energy_meV2": 440, "phonon_energy_below_which_half_of_lambda_lies_meV": 23, "highest_phonon_energy_meV": 54}, "structure": {"cell": {"a": 4.915, "c": 8.349}, "sites": [["Ta", "4f", "1/3", "2/3", 0.0616], ["V", "6h", 0.8292, 0.6584, 0.25], ["Si", "2a", 0, 0, 0]], "relaxed_in": "r²SCAN", "starting_structure": "a calculated one from the Materials Project"}, "ground_state": {"method": "r²SCAN", "program": "dft", "energy_above_hull_meV_per_atom": 36, "magnetic_order": "none"}, "notes_on_the_results": {"notes": ["The values aren't for the structure given, but for the one to which it relaxes again in PBEsol without spin–orbit coupling, where its volume is 2.0% smaller.", "The anisotropic transition temperature is from equations that let the gap vary over the Fermi surface, and follow the density of states away from the Fermi level. At a quarter of that temperature, the middle 90% of the states at the Fermi level have gaps of 0.89 to 1.34 meV, a spread of 39% of their mean.", "With an eighth of the points on the mesh for the Fermi surface, λ comes out within 1%, and the transition 0.2 K lower. The density of states on the mesh for the Fermi surface is 4% above the converged one, so λ is probably about as much too high. The figure that is given for the states at the Fermi level is the converged one, and not the mesh's. The phonons' own mesh wasn't refined. At q = (0.5, 0, 0) and q = (0.5, 0, 0.5) in the reciprocal axes of the cell that is given, where a distortion would double the primitive cell, the phonons are merely interpolated, so an instability there could be missed."]}, "run_times": {"this_property": ["PBEsol single point, 2 runs (12 atoms): 6 s (75 k-points) and 17 s (600 k-points) on 4 vCPUs (AMD EPYC).", "PBEsol relaxation (12 atoms, 320 k-points, 7 steps): 17 s on 4 vCPUs (AMD EPYC).", "PBEsol+SOC DFPT electron–phonon coupling with its ground state, Boltzmann resistivity and Eliashberg equations (12 atoms, 144 k-points, 18-point q-mesh, 3,888-point fine k- and q-mesh): 41 min on 60 vCPUs (Intel Xeon).", "Together these used 41 vCPU-hours."]}}